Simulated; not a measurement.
{"formula": "Sr2Ni3", "space_group": "Cmce", "property": "plasma frequency and Fermi velocity", "method": {"name": "r²SCAN", "program": "The DFT code and BoltzTraP2 26.3.1", "known_error": "In our tests on 28 metals, its plasma frequencies missed the measured ones by 13% in the median and were mostly too high, most of all in the magnets Fe and FeSn, at 1.7 and 2.6 times the measured."}, "notes": ["BoltzTraP2 interpolated the bands from 478 irreducible k-points. The sums over the Fermi surface are at 300 K, without spin–orbit coupling. The plasma frequency is Drude's, unscreened. All electrons are taken to have one mean free path λ, which isn't calculated. Correlations that make electrons heavier are left out."], "structure": {"cell": {"a": 5.007, "b": 10.372, "c": 7.715}, "sites": [["Sr", "8f", 0, 0.1563, 0.4079], ["Ni", "4a", 0, 0, 0], ["Ni", "8e", 0.25, 0.42, 0.25]], "relaxed_in": "r²SCAN", "starting_structure": "a calculated one, made by putting other elements into a structure from the Materials Project or the Crystallography Open Database and relaxing it with the learned potential PET-OMat"}, "values": {"plasma_frequency_eV": 2.48, "rms_fermi_velocity_1e5_m_per_s": 3.07, "resistivity_times_mean_free_path_1e-16_ohm_m2": 26.3, "lowest_plasma_frequency_eV": 1.75, "highest_plasma_frequency_eV": 3.06, "resistivity_times_mean_free_path_along_best_axis_1e-16_ohm_m2": 18.4, "resistivity_times_mean_free_path_along_worst_axis_1e-16_ohm_m2": 45.5}, "ground_state": {"method": "r²SCAN", "program": "dft", "energy_above_hull_meV_per_atom": 92, "magnetic_order": "none"}, "notes_on_the_results": {"notes": ["The plasma frequency is 3.06 eV along a, 2.45 along c and 1.75 along b, with a root mean square of 2.48. On their own k-mesh, these sums have 0.50 states per eV and atom at the Fermi level.", "The resistivity times λ is 18.4 × 10⁻¹⁶ Ω m² along a, 26.5 along c and 45.5 along b, with a harmonic mean of 26.3.", "The remaining notes are on the crystal's structure and ground state.", "The crystal lies 92 meV per atom above another structure of this formula, one from OQMD in space group P-3m1."]}, "run_times": {"this_property": ["r²SCAN single point with band energies, 5 runs (10 atoms, 240 k-points): from 11 s (bands at 75 k-points) to 24 s (bands at 320 k-points) on 16 vCPUs, summing to 91 s.", "BoltzTraP2, band interpolation and Boltzmann transport, 3 runs (10 atoms, 8 bands): from 3 s (75 irreducible k-points) to 5 s (478 irreducible k-points) on 4 vCPUs (Intel Xeon), summing to 12 s.", "Together these used 25 vCPU-minutes."]}}